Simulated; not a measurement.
{"formula": "SrInAl", "space_group": "Pnma", "property": "orbital make-up of the electronic states", "method": {"name": "r²SCAN, with Löwdin's projections of the states", "program": "our DFT code", "known_error": "In our tests on 61 crystals, our DFT code and VASP agreed within 0.05 eV on a centre and 1 point on a share nine times in ten, but another choice of orbitals often changes a share by 10 to 60% of itself, and typically moves a centre by 0.1 eV, or by 0.3 for an early metal's d and 0.7 for a metal's p."}, "notes": ["Our DFT code projects the states on free atoms' orbitals, made orthogonal by Löwdin's method, and our own script averages over energy, so counts and shares are approximate.", "A shell's centre is the mean energy of the middle 80% of its filled states, over all its element's atoms, and its marks are the means around their 10% and 90% points. Its count includes its share of the bonds, so a formally empty shell has one too.", "Energies are from the Fermi level, and states are counted down to −17 eV. A shell may have gaps between its marks, so its centre is a mean and needn't be a level. Weight in a distant band can pull a mark far out, and the centre too.", "Densities of states are of both spins, and are converged to about 5%, except beside narrow peaks and in dips. Those at the Fermi level are averaged over about 0.1 eV, so beside a steep edge they take in its tail.", "The rest of the states lies in shells that aren't named, such as most elements' outer s, or in no orbital, as between the atoms. Most metals' empty p shells aren't projected on, so their neighbours' counts and shares take in part of that weight.", "The empty d shell of Sr is projected on for the shares, and not for the counts.", "The d shell of Sr is wide enough to take in part of the neighbours' states, so its weight at the Fermi level can be too high.", "These states are calculated without spin–orbit coupling, which would split In 5p."], "structure": {"cell": {"a": 8.06, "b": 4.949, "c": 8.226}, "sites": [["Sr", "4c", 0.001, 0.25, 0.2041], ["In", "4c", 0.1886, 0.25, 0.5894], ["Al", "4c", 0.3182, 0.25, 0.9118]], "relaxed_in": "r²SCAN", "starting_structure": "a calculated one from the Alexandria database"}, "values": {"filled_shells": {"In 5s": {"electrons_per_atom": 1.2, "centre_eV": -6.17, "lower_mark_eV": -8.1, "upper_mark_eV": -2.8}, "In 5p": {"electrons_per_atom": 2.6, "centre_eV": -2.57, "lower_mark_eV": -5.8, "upper_mark_eV": -0.8}, "Al 3p": {"electrons_per_atom": 2.4, "centre_eV": -2.65, "lower_mark_eV": -6.6, "upper_mark_eV": -0.9}}, "states_at_the_fermi_level_per_eV_per_atom": 0.21, "mean_states_per_eV_per_atom_in_ranges_from_the_fermi_level": {"−1.5 to 0 eV": 0.37, "−0.3 to 0 eV": 0.16, "0 to 0.3 eV": 0.34, "0 to 1.5 eV": 0.56}, "shares_at_the_fermi_level_percent": {"Sr 4d": 32, "Al 3p": 24, "In 5p": 24, "In 5s": 5, "the rest": 14}, "states_at_the_fermi_level_per_eV_per_atom_of_its_element": {"Sr 4d": 0.2, "In 5s": 0.034, "In 5p": 0.15, "Al 3p": 0.16}}, "ground_state": {"method": "r²SCAN", "program": "our DFT code", "energy_above_hull_meV_per_atom": 17, "magnetic_order": "none"}, "notes_on_the_results": {"notes": ["Within 1.5 eV of the Fermi level the density of states, per eV and atom and averaged over about 0.1 eV, is highest (0.71) at the upper end of that range. Within 1.5 eV of the Fermi level it is lowest (0.16) at −0.15 eV."]}, "run_times": {"this_property": ["Our DFT code, r²SCAN single point with density of states, 2 runs (12 atoms, 175 k-points, 832-point k-mesh for the density of states): 29 to 31 s each on 16 vCPUs (AMD EPYC).", "Of these, the runs added for the analysis of the shells (methods run: r²SCAN) used 7.7 vCPU-minutes.", "Of these, the runs added for the analysis of the Fermi level (methods run: r²SCAN) used 8.3 vCPU-minutes.", "A calculation may also rest on runs that weren't added for it."]}}